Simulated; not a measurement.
{"formula": "Zn2GeAs4", "space_group": "Pnma", "property": "surface energy and band edges", "of": {"face": "(1 0 0)", "termination": "As, with Zn2GeAs at 0.17 Å beneath it as cut"}, "method": {"name": "r²SCAN on a slab, with HSE06 for the band edges that are marked so", "program": "dft", "known_error": "In our tests on ten faces, ionisation energies were on average 0.4 eV off in HSE06 and 0.8 in r²SCAN, and up to 1.1 and 1.7 too low (MgO), and seven faces' affinities 0.3 and 0.4 eV off on average, and up to 0.9 and 1.2; the surface energy is untested."}, "notes": ["The band edges given are the crystal's own.", "Broken Ge–As bonds may be left dangling, and a face that rebonds can have a far lower energy and other band edges.", "The surface stress is rough: in our test on one face of a metal, it went from 0.8 to 1.9 N/m with the mesh and the thickness.", "The cut breaks 4.6 Zn–As (2.50 Å) and 2.3 Ge–As (2.45 Å) bonds per nm², for the two new faces together.", "The slab is bare and stoichiometric. A learned potential (PET-OMat) chose its cut and starting positions, from which r²SCAN relaxed it, with its middle held. A reconstruction may have been missed."], "caution": "Some of these results are doubtful; see the notes after them.", "structure": {"cell": {"a": 6.918, "b": 7.42, "c": 11.838}, "sites": [["Zn", "8d", 0.0913, 0.012, 0.1257], ["Ge", "4c", 0.4172, 0.25, 0.9149], ["As", "4c", 0.0761, 0.25, 0.9711], ["As", "4c", 0.1104, 0.25, 0.4124], ["As", "8d", 0.0613, 0.5079, 0.6844]], "relaxed_in": "r²SCAN", "starting_structure": "a guess, made by putting other elements into another crystal's structure, and relaxing or resizing it with learned potentials", "slab": {"atoms": 84, "thickness_A": 20.8, "surface_cell": {"a": 7.42, "b": 11.84, "gamma": 90.0}}}, "values": {"surface_energy_J_per_m2": 0.56, "ionisation_energy_eV": 5.04, "electron_affinity_eV": 4.4, "ionisation_energy_hse06_eV": 5.18, "electron_affinity_hse06_eV": 4.21, "work_function_eV": 5.05, "gap_at_face_eV": 0.0, "tensile_surface_stress_averaged_over_directions_N_per_m": 0.5, "outer_atoms_move_out_from_slab_middle_A": {"As": 0.05}}, "ground_state": {"method": "r²SCAN", "program": "dft", "energy_above_hull_meV_per_atom": 59, "magnetic_order": "none"}, "notes_on_the_results": {"notes": ["The face has states of its own at the Fermi level. Moments or a larger reconstruction could open a gap and lower the energy.", "HSE06 was run on a mesh that is coarse for a slab with no gap, so its band edges are less sure.", "The remaining notes are on the crystal's structure and ground state.", "At its size, the gap in r²SCAN is typically 20 to 40% too narrow, by our tests, and can be under half the real one."]}, "run_times": {"this_property": ["The learned potential PET-OMat, first guess at the structure, which DFT may not use (28 atoms): 9 s on 4 vCPUs (AMD EPYC).", "The learned potential PET-OMat, screening and relaxations of candidate slabs, 4 runs: from 2.0 min (at most 128 atoms, 1 face) to 11 min (at most 128 atoms, 12 faces) on 16 vCPUs (AMD EPYC), summing to 24 min.", "r²SCAN relaxation in a fixed cell, 6 runs (cell with vacuum): from 27 s (28 atoms, 12 k-points, 6 steps) to 2.0 min (84 atoms, 6 k-points, 8 steps) on 16 vCPUs (Intel Xeon), summing to 7.2 min.", "r²SCAN single point, 2 runs (28 atoms, cell with vacuum): 54 s (9 k-points) and 98 s (20 k-points) on 4 vCPUs (Intel Xeon).", "r²SCAN single point, 10 runs: from 12 s (28 atoms, 60 k-points) to 2.0 min (84 atoms, 12 k-points, cell with vacuum) on 16 vCPUs, summing to 8.7 min.", "r²SCAN single point with band energies, 4 runs: from 12 s (28 atoms, 54 k-points, bands at 1 k-point) to 4.5 min (84 atoms, 12 k-points, bands at 14 k-points, cell with vacuum) on 16 vCPUs (Intel Xeon), summing to 11 min.", "r²SCAN single point with band energies (28 atoms, 24 k-points, bands at 1 k-point): 27 s on 4 vCPUs (Intel Xeon).", "HSE06 single point with band energies (28 atoms, 24 k-points, bands at 5 k-points): 61 s on 32 vCPUs (Intel Xeon).", "HSE06 single point, 3 runs (cell with vacuum): from 2.1 min (28 atoms, 9 k-points) to 9.4 min (56 atoms, 6 k-points) on 16 vCPUs (Intel Xeon), summing to 19 min.", "Together these used 19 vCPU-hours.", "These runs were for 3 cuts of its faces together."]}}